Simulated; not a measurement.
{"formula": "C9H14N2O6", "space_group": "P2_1", "property": "Bader charges", "method": {"name": "r²SCAN+rVV10, with Bader's analysis of the density", "program": "our DFT code", "known_error": "In our tests on over 100 crystals, our DFT code's and VASP's mean charges of an element differed by 0.01 e in the median, and by about 0.3 e at most, in perchlorates, where our DFT code's match a calculation with all the electrons."}, "notes": ["Sites are numbered by element in the order of the structure's list, and are given only where an element's atoms differ by 0.05 e or more.", "A Bader charge is not an oxidation state: in a salt it's usually smaller, and in an alloy it also counts how the atoms share the space.", "Our own script averages the atoms' charges, and gives any maximum of the density on a bond between two like atoms of a non-metal or metalloid to those atoms.", "The remaining notes are on the crystal's structure and ground state.", "In a crystal of molecules, the gap in r²SCAN+rVV10 was typically 35 to 45% narrower than by G₀W₀ in our tests."], "structure": {"cell": {"a": 7.57, "b": 6.807, "c": 10.41, "beta": 103.92}, "sites": [["C", "2a", 0.013, 0, 0.0386], ["C", "2a", 0.0112, 0.9502, 0.5845], ["C", "2a", 0.0227, 0.4807, 0.5482], ["C", "2a", 0.218, 0.0397, 0.0833], ["C", "2a", 0.2766, 0.9587, 0.5295], ["C", "2a", 0.2947, 0.8912, 0.7654], ["C", "2a", 0.3183, 0.8427, 0.115], ["C", "2a", 0.4743, 0.9543, 0.5409], ["C", "2a", 0.4781, 0.3813, 0.8465], ["H", "2a", 0.0779, 0.4344, 0.3497], ["H", "2a", 0.1482, 0.4891, 0.6233], ["H", "2a", 0.1636, 1.0088, 0.3281], ["H", "2a", 0.177, 0.6462, 0.1784], ["H", "2a", 0.1961, 0.8917, 0.8259], ["H", "2a", 0.2032, 0.2832, 0.1701], ["H", "2a", 0.2613, 0.1097, 0.0013], ["H", "2a", 0.2891, 0.7539, 0.0248], ["H", "2a", 0.2747, 0.4639, 0.9172], ["H", "2a", 0.3996, 0.0008, 0.8004], ["H", "2a", 0.3584, 0.7471, 0.7688], ["H", "2a", 0.4664, 0.3242, 0.4035], ["H", "2a", 0.4615, 0.5824, 0.4031], ["H", "2a", 0.5023, 0.95, 0.443], ["O", "2a", 0.048, 0.4612, 0.0829], ["O", "2a", 0.0773, 0.5056, 0.875], ["O", "2a", 0.2643, 0.1579, 0.1984], ["O", "2a", 0.267, 0.7448, 0.2194], ["O", "2a", 0.3863, 0.3591, 0.7341], ["O", "2a", 0.415, 0.4409, 0.9471], ["N", "2a", 0.1433, 0.986, 0.4208], ["N", "2a", 0.1973, 0.9361, 0.6306]], "relaxed_in": "r²SCAN+rVV10", "starting_structure": "a measured one from the Crystallography Open Database"}, "values": {"mean_charges_e": {"C": 0.74, "H": 0.25, "O": -1.24, "N": -1.34}, "charges_of_unlike_sites_e": {"C1": 1.72, "C2": 0.39, "C3": 0.42, "C4": 0.52, "C5": 1.09, "C6": 0.31, "C7": 0.56, "C8": -0.03, "C9": 1.7, "H1": 0.12, "H2": 0.19, "H3": 0.55, "H4": 0.62, "H5": 0.1, "H6": 0.62, "H7": 0.06, "H8": 0.07, "H9": 0.66, "H10": 0.08, "H11": 0.07, "H12": 0.06, "H13": 0.11, "H14": 0.11, "O1": -1.3, "O2": -1.26, "O3": -1.18, "O4": -1.18, "O5": -1.25, "O6": -1.25}, "mean_basin_volumes_Å3": {"C": 7.8, "H": 4.6, "O": 16.3, "N": 12.6}}, "ground_state": {"method": "r²SCAN+rVV10", "program": "our DFT code", "energy_above_hull_meV_per_atom": 175, "magnetic_order": "none"}, "run_times": {"this_property": ["Our DFT code, r²SCAN+rVV10 single point with Bader charges (62 atoms, 72 k-points): 57 s on 16 vCPUs (Intel Xeon)."]}}